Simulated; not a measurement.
{"formula": "Ca6N3Se", "space_group": "P2_1/m", "property": "effective masses", "method": {"name": "r²SCAN without spin–orbit coupling or phonons, as the bare bands' conductivity masses, averaged over each edge's carriers at 300 K", "program": "The DFT code and BoltzTraP2 26.3.1", "known_error": "We have no test on magnets or on bands as narrow as its holes', whose masses depend strongly on the functional, and whose real carriers often hop as small polarons."}, "notes": ["A carrier's mass is the harmonic mean over directions.", "The distance to the next band is the least at one k-point, among the states within 0.1 eV of the edge.", "The moments are held in their order, which a real crystal may have lost at 300 K. Another order, even of nearly the same energy, can halve or double a heavy mass.", "Coordinates of k are in the reciprocal axes of the conventional cell.", "The remaining notes are on the crystal's structure and ground state.", "r²SCAN can choose the wrong magnetic order, or give one to a crystal that really has none."], "structure": {"cell": {"a": 9.907, "b": 3.671, "c": 11.342, "beta": 102.24}, "sites": [["Ca", "2e", 0.0086, 0.25, 0.1163], ["Ca", "2e", 0.1845, 0.25, 0.7557], ["Ca", "2e", 0.2982, 0.25, 0.3074], ["Ca", "2e", 0.423, 0.25, 0.5862], ["Ca", "2e", 0.6875, 0.25, 0.9753], ["Ca", "2e", 0.9, 0.25, 0.5548], ["N", "2e", 0.1528, 0.25, 0.9555], ["N", "2e", 0.6526, 0.25, 0.555], ["N", "2e", 0.9645, 0.25, 0.3455], ["Se", "2e", 0.5444, 0.25, 0.1925]], "relaxed_in": "r²SCAN", "starting_structure": "a calculated one from the Alexandria database"}, "values": {"electron_mass_mₑ": 1.6, "electron_masses_by_direction_mₑ": {"along b": 1.1, "at 5° from a": 1.3, "at 5° from the normal to the ab plane": 3.8}, "electron_density_of_states_mass_mₑ": 2.2, "effective_density_of_conduction_states_at_300_K_per_cm3": 8.1e+19, "conduction_bottom_at": "Γ", "distance_to_the_next_conduction_band_of_its_spin_eV": 0.28, "hole_mass_mₑ": 5.9, "hole_masses_by_direction_mₑ": {"along b": 2.5, "at 19° from a": 15, "at 19° from the normal to the ab plane": 24}, "hole_density_of_states_mass_mₑ": 11, "effective_density_of_valence_states_at_300_K_per_cm3": 9.5e+20, "valence_top_at": "near k = (0.02, 0.22, −0.47)", "distance_to_the_next_valence_band_of_its_spin_eV": 1.01}, "ground_state": {"method": "r²SCAN", "program": "dft", "energy_above_hull_meV_per_atom": 91, "magnetic_order": "antiferromagnetic"}, "notes_on_the_results": {"notes": ["The remaining notes are on the crystal's structure and ground state.", "Each spin is spread over several atoms or lies between them. The spin density's absolute value adds up to 0.96 μB per formula unit, and the moments within atomic spheres, without their signs, to 0.21. The state that counts as parallel spins has a net moment of 1.00 μB per formula unit."]}, "run_times": {"this_property": ["r²SCAN single point with band energies, 2 runs (20 atoms, 100 k-points, spin-polarised): 4.6 min (bands at 2 k-points) and 7.8 min (bands at 44 k-points) on 4 vCPUs (Intel Xeon).", "r²SCAN single point with band energies, 4 runs (20 atoms, 100 k-points, spin-polarised): from 3.3 min (bands at 320 k-points) to 8.4 min (bands at 268 k-points) on 16 vCPUs (Intel Xeon), summing to 19 min.", "BoltzTraP2, band interpolation and Boltzmann transport (20 atoms, 6 bands, 524 irreducible k-points): 4 s on 4 vCPUs (AMD EPYC).", "Together these used 5.9 vCPU-hours."]}}